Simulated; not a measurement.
{"formula": "Tl2RaS2", "space_group": "R-3m", "property": "electric field gradients and quadrupole couplings", "method": {"name": "r²SCAN+rVV10", "program": "dft", "known_error": "In our tests on 74 crystals, 83 quadrupole couplings of various elements lay typically 10% from the measured ones, and within 25% four times in five, though small ones can be far off."}, "notes": ["The gradients are for atoms at rest. Vzz is the tensor's principal value of largest size. A coupling is the size of eQVzz/h, for the isotope's tabulated quadrupole moment Q (Stone, IAEA, INDC(NDS)-0833, 2021).", "Spin–orbit coupling is left out, which can move the gradients at and beside Tl. In our tests it moved some heavy elements' by next to nothing, and Bi's in Bi₂Se₃ by over half.", "We haven't compared a gradient at Tl and Ra with measurement, so the known error doesn't cover it.", "The remaining notes are on the crystal's structure and ground state.", "Nearly all the compounds of Ra from which the hull is built are copies of like elements' compounds, so a missing competing phase is likelier than usual.", "The gap in r²SCAN+rVV10 is typically 20 to 30% too narrow, by our tests.", "With spin–orbit coupling a gap in r²SCAN+rVV10 is usually too narrow, so it needn't be nearer the real one than the gap without."], "structure": {"cell": {"a": 4.462, "c": 27.811}, "sites": [["Tl", "6c", 0, 0, 0.2086], ["Ra", "3a", 0, 0, 0], ["S", "6c", 0, 0, 0.4028]], "relaxed_in": "r²SCAN+rVV10", "starting_structure": "a guess, made by putting other elements into another crystal's structure, with its cell estimated from like compounds, by learned potentials and a fit to DFT's volumes"}, "values": {"sites": {"Tl": {"Vzz_1e21_V_per_m2": -3.97, "asymmetry": 0.0}, "Ra": {"Vzz_1e21_V_per_m2": -7.21, "asymmetry": 0.0}, "S": {"Vzz_1e21_V_per_m2": -1.6, "asymmetry": 0.0, "Vzz_axis": "along c", "isotope": "33S", "quadrupole_coupling_size_MHz": 2.68, "highest_NQR_line_MHz": 1.34}}}, "ground_state": {"method": "r²SCAN+rVV10", "program": "dft", "energy_above_hull_meV_per_atom": 12, "magnetic_order": "none"}, "notes_on_the_results": {"notes": ["By Löwdin's projections, S's p orbital along the axis of Vzz holds 1.59 electrons, and the two across it 1.55 each on average. These counts move charge from anions to cations, so they compare only between sites with like neighbours, and to about 0.03 electron. In our tests an imbalance of under 0.2 electron followed the gradient poorly."]}, "run_times": {"this_property": ["r²SCAN+rVV10 single point with electric field gradients (5 atoms, 338 k-points): 19 s on 4 vCPUs (Intel Xeon).", "r²SCAN+rVV10 single point (5 atoms, 338 k-points): 24 s on 4 vCPUs (Intel Xeon).", "Together these used 2.9 vCPU-minutes."]}}